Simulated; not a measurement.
{"formula": "SrCl2", "space_group": "Fm-3m", "property": "the electronic and static permittivities, Born charges and optical vibrations at Γ", "method": {"name": "a repeat of the dielectric response, starting from the crystal as relaxed in r²SCAN+rVV10", "program": "VASP 6.6.1", "run_in": "r²SCAN+rVV10", "the_first_calculation_was_run_in": "r²SCAN+rVV10", "as_run": ["VASP calculated the response to a field from finite fields, and the vibrations at Γ from displacements in r²SCAN+rVV10, for the crystal as our DFT code relaxed it."], "by_quantity": ["birefringence: r²SCAN+rVV10, of the electrons alone, at long wavelengths; in size", "refractive index: r²SCAN+rVV10, of the electrons alone, at long wavelengths"], "the_first_calculation_in_general": "Perturbation theory gives the electronic permittivity and, except in most magnets, the Born charges. Where it can't take the ground state's functional, another stands in. Harmonic vibrations give the ions' part. Against measurements, r²SCAN's electronic permittivity was typically 5% off (HSE06's 2%), at worst 31% high or 66% low, and the top frequency 3%. Across 120 crystals, r²SCAN's static permittivity was typically 4% off below 20, and 21% above. Our DFT code gives the electrons' response and force constants. A repeat uses VASP. Our own scripts take slopes where runs give only forces or Berry phases, impose symmetry and sum rules, find the modes, and apply Gonze and Lee's formulas.", "caveats": ["VASP's response to a field is on a fixed k-mesh, and unlike our DFT code's has no test of its own error."]}, "notes": ["VASP calculated the response to a field from finite fields, and the vibrations at Γ from displacements in r²SCAN+rVV10, for the crystal as our DFT code relaxed it.", "VASP's response to a field is on a fixed k-mesh, and unlike our DFT code's has no test of its own error. We set its finite fields up to 2.5 times as strong as those from which VASP warns of tunnelling."], "structure": {"cell": {"a": 6.95}, "sites": [["Sr", "4a", 0, 0, 0], ["Cl", "8c", 0.25, 0.25, 0.25]], "relaxed_in": "r²SCAN+rVV10", "starting_structure": "a measured one from the Crystallography Open Database"}, "values": {"electronic_permittivity": 2.81, "static_permittivity": 7.0, "refractive_index": 1.677, "birefringence": 0, "lowest_optical_vibration_at_Γ_in_cm⁻¹": 147, "highest_vibration_at_Γ_without_the_longitudinal_shift_in_cm⁻¹": 189, "highest_vibration_at_Γ_with_the_longitudinal_shift_in_cm⁻¹": 231}, "notes_on_the_results": {"notes": ["Electronic permittivity ε∞, with the ions held: 2.81. Well below the gap and above the vibrations, the mean gives a refractive index of 1.677.", "Born charges in e, as means over directions: Sr +2.45, Cl −1.23.", "Static permittivity, with the ions free and the cell held: 7.00. The ions' part comes from the vibration at 147 cm⁻¹, whose kinetic energy is 55% Cl and 45% Sr.", "Optical vibrations at Γ, without the longitudinal shift, in cm⁻¹: 147* (×3), 189 (×3). Those marked * are infrared-active. The lowest one's kinetic energy is 55% Cl and 45% Sr, and the highest one's 100% Cl. With the field that a long polar wave brings, the highest frequency in any direction is 231 cm⁻¹, and that vibration's kinetic energy is 55% Cl and 45% Sr."]}, "run_times": {"this_calculation": ["VASP, r²SCAN+rVV10 finite-field permittivity and Born charges with their ground state (3 atoms, 4×4×4 k-mesh): 5.8 min on 16 vCPUs (Intel Xeon).", "VASP, r²SCAN+rVV10 forces in one displaced cell for Γ phonons, 2 runs (3 atoms, 5×5×5 k-mesh): 43 to 44 s each on 16 vCPUs (AMD EPYC).", "Together these used 1.9 vCPU-hours."]}}